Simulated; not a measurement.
{"step": "Hf(cyclo[CCHCHCHCH])Cp(NH)* → HfCp(NH)* + cyclo[CCHCHCHCH]*", "abbreviations": {"Cp": "cyclopentadienyl, C5H5"}, "face": "HfN(100)", "about": "Part of a network of reactions for the thermal atomic layer deposition of HfN on itself. The slab was cut from the crystal at rev-vdW-DF2's lattice (a = 4.529 Å), and is 6.9 Å thick, with its lowest 50% of atoms held and Hf and N outermost. In rev-vdW-DF2 it had the lowest surface energy of 6 endings with the film's own formula, of 6 low-index faces that aren't polar, each in its smallest cell. In rev-vdW-DF2's tests of this slab with Cl, CO and an adatom, a finer k-mesh than the energies' moved an energy of adsorption by up to 0.02 eV (1.1%), a wider cell (where the site was the same) by 0.01 eV (0.6%), and more held layers by 0.07 eV (3.0%), where the percentages are of those energies' mean size. Its low work function can bring the program's warning of density in the vacuum, but 7.5 Å more vacuum moved the energies of NH₃, NH₂ and Br by at most 0.001 eV (0.1% of their binding). Vibrations are taken on a rigid slab, so by the reduced mass the stretch of a bond to one of its N, other than H's, can be a quarter or more too low.", "method": "Plane-wave PAW DFT in our DFT code. rev-vdW-DF2 made the structures and vibrations, from starts that learned potentials proposed, and r²SCAN+rVV10, optB88-vdW and RPBE are single points on those structures. optB88-vdW is close kin to rev-vdW-DF2, so their agreement shows little, and RPBE has no dispersion, so it binds large fragments too weakly. A star marks what is adsorbed. Each fragment is alone in its cell on a clean face, where a film that grows is crowded and rough. Energies are electronic, with no zero-point energy unless they say so. The slab is Hf60N60, with its lowest 60 atoms held, in a cell of 1.54 nm² by 25 Å, with a dipole correction. Its k-mesh is 2×2 shifted for structures and 3×3 shifted for energies, which are extrapolated from a Gaussian smearing of 0.2 eV. Each energy had a search for lower electronic states. rev-vdW-DF2's also tested for a magnet, and the other methods have spin only where it found one. Wavenumbers are with the slab held still, so by the reduced mass the stretch of a bond to one of its atoms is too low, by up to about half where that atom is much the lighter. Reactants and products are each at their lowest found, and apart, from runs that aren't among those timed here. Atoms count as bonded within 1.22 times the sum of their covalent radii plus 0.1 Å, and hollows of different stacking aren't told apart.", "search": "The learned potential PET-MAD began 32 scans, and refined the lowest, which it also tried at 24 other places. Another learned potential climbed from 32 copies of the lowest tops. DFT tried 3 of the lowest paths, and a lower one may exist. Moves between sites and conformers are taken to be faster than the step. One calculator jumped between all these structures, which is the likely cause of any warning on its trajectory's energy.", "known_errors": ["Against 15 barriers of small molecules on Ru, Rh, Ir and NiAl, derived from measurements (three are those of functionals that match molecular beams, one of them RPBE), the mean absolute error was 0.41 eV (46% of the mean size) in rev-vdW-DF2, 0.50 (55%) in r²SCAN+rVV10, 0.35 (39%) in optB88-vdW and 0.16 (18%) in RPBE. On average rev-vdW-DF2 put the 7 from the gas 0.56 eV (77%) too low, the 5 splittings on the surface 0.29 eV (31%) too low and the 3 recombinations 0.28 eV (22%) too high. In rev-vdW-DF2, 29 differences between them of over 0.2 eV (0.87 on average) were 58% off, and 86% had the right sign. So rev-vdW-DF2 missed our pass mark (0.2 eV and 25%, with differences under 50% off and 85% right in sign). RPBE met it. Trends between faces are barely tested. No measured case had a halogen, a precursor or a large ligand, or was on Mo or a silicide.", "In all 26 whole reactions that were checked against tabulated enthalpies (of metal halides, carbonyls and RuO₄), all four methods put the way from the gaseous precursor to the film too far uphill, by a mean 1.6 to 1.9 eV a molecule (47% to 57% of the mean size). Their spread doesn't show this error, and how it's shared among the steps is unknown.", "A random 162 steps were searched again on PET-MAD alone, about three times as hard and from another seed. In rev-vdW-DF2 its top was over 0.1 eV lower (about 14% of a typical barrier) in 24, and that much higher in 11. Only 10 of the lower ones were converged saddles that lead to the products, and those were at most 0.5 eV lower.", "As a test of the program alone, VASP made r²SCAN+rVV10 single points on the same structures for 1099 steps of smaller fragments without spin. Its barriers differed from our DFT code's by a mean 0.004 eV (0.6% of their mean size), and by at most 0.03."], "outcome": "The top is a saddle that was converged on DFT's forces, with a negative curvature along its mode. DFT relaxations from its two sides gave the structures before and after it. Those could stop at 0.05 eV/Å, so either may be a shelf and no true minimum.", "top_above_the_reactants_eV": {"rev-vdW-DF2": 1.22, "r²SCAN+rVV10": 1.2, "optB88-vdW": 1.17, "RPBE": 0.95, "range": "0.27 eV, 24% of their mean size (0.05 eV without RPBE)"}, "reaction_energy_eV": {"rev-vdW-DF2": 1.03, "r²SCAN+rVV10": 0.89, "optB88-vdW": 0.96, "RPBE": 0.91, "range": "0.14 eV, 15% of their mean size (0.14 eV without RPBE)", "signs": "agree"}, "rates": {"about": "By transition-state theory, at kT/h over the highest in free energy of the top and the two sides, with no tunnelling, diffusion or count of equivalent paths. Where two fragments meet, a constant is per site, and is to be multiplied by both coverages. The adsorbate's atoms vibrate harmonically on a rigid slab, with imaginary modes and those under 50 cm⁻¹ raised to that, which understates the entropy of what is loosely bound.", "°C": [200, 300, 400], "forward": {"rev-vdW-DF2_zero_point_change_to_the_top_eV": 0.03, "rev-vdW-DF2_prefactor_over_the_top_at_300_°C_per_s": "2.3e+12", "log10_rate_constant_per_s": {"rev-vdW-DF2": [-1.0, 1.3, 3.0], "r²SCAN+rVV10": [-0.7, 1.6, 3.2], "optB88-vdW": [-0.4, 1.8, 3.4], "RPBE": [1.9, 3.7, 5.0], "range": [2.9, 2.4, 2.0], "range_without_RPBE": [0.6, 0.5, 0.4]}}, "backward": {"rev-vdW-DF2_zero_point_change_to_the_top_eV": 0.07, "rev-vdW-DF2_prefactor_over_the_top_at_300_°C_per_s": "1.2e+12", "log10_rate_constant_per_s": {"rev-vdW-DF2": [9.3, 9.8, 10.1], "r²SCAN+rVV10": [8.2, 8.8, 9.3], "optB88-vdW": [9.2, 9.6, 10.0], "RPBE": [10.9, 11.0, 11.2], "range": [2.7, 2.2, 1.9], "range_without_RPBE": [1.1, 1.0, 0.8]}}}, "in_rev-vdW-DF2": {"apart": {"Hf(cyclo[CCHCHCHCH])Cp(NH)*": "Hf to 4 Hf and 1 N; C to 1 Hf; N to 1 Hf", "HfCp(NH)*": "Hf to 4 Hf and 1 N; C to 1 Hf; N to 1 Hf", "cyclo[CCHCHCHCH]*": "C to 1 Hf (×3)"}, "along_the_path": {"before": {"eV_against_the_top_on_the_structures_mesh": -0.3, "parting_Hf1–C12_Å": 2.4, "bonded": "Hf to 4 Hf and 1 N; C to 2 Hf; C to 1 Hf (×4); N to 1 Hf"}, "top": {"eV_against_the_top_on_the_structures_mesh": 0.0, "parting_Hf1–C12_Å": 3.2, "bonded": "Hf to 4 Hf and 1 N; C to 2 Hf; C to 1 Hf (×4); N to 1 Hf"}, "after": {"eV_against_the_top_on_the_structures_mesh": -0.07, "parting_Hf1–C12_Å": 3.68, "bonded": "Hf to 4 Hf and 1 N; C to 2 Hf; C to 1 Hf (×4); N to 1 Hf"}}, "at_the_top": {"bonds_to_the_slab_Å": {"Hf1–N(s)": [2.21], "Hf1–Hf(s)": [3.1, 3.14, 3.28, 3.31], "C12–Hf(s)": [2.39, 2.43], "C13–Hf(s)": [2.52], "C15–Hf(s)": [2.6], "C17–Hf(s)": [2.55], "C19–Hf(s)": [2.43], "N21–Hf(s)": [2.09]}, "own_bonds_Å": {"Hf1–C2": 2.53, "Hf1–C4": 2.51, "C2–C4": 1.42, "Hf1–C6": 2.5, "C4–C6": 1.42, "Hf1–C8": 2.5, "C6–C8": 1.42, "Hf1–C10": 2.52, "C2–C10": 1.42, "C8–C10": 1.42, "C12–C13": 1.45, "C13–C15": 1.42, "C15–C17": 1.42, "C12–C19": 1.46, "C17–C19": 1.42, "Hf1–N21": 2.02}, "bader_charge_e": -1.3, "bader_charges_e": {"Hf1": 1.59, "C2": -0.18, "C4": -0.17, "C6": -0.15, "C8": -0.15, "C10": -0.15, "C12": -0.55, "C13": -0.16, "C15": -0.16, "C17": -0.17, "C19": -0.2, "N21": -1.42}, "work_function_eV": {"clean": 2.87, "with_it": 3.23}, "d_band_centre_of_the_bonded_atoms_when_clean_eV": 1.44, "largest_move_of_a_slab_atom_Å": 0.6, "wavenumbers_cm-1": "23i 26 38 46 85 108 117 124 167 202 227 259 272 281 317 336 472 484 581 591 599 602 638 645 752 760 762 766 784 806 826 830 832 843 848 859 862 979 995 997 1015 1043 1045 1047 1089 1112 1123 1238 1241 1334 1348 1353 1380 1394 1417 1419 3050 3058 3095 3102 3117 3127 3135 3144 3152 3434", "structure_Å": "Hf1 0.00 0.00 2.22; C2 -1.04 -1.84 3.62; H3 -1.51 -2.70 3.14; C4 0.33 -1.75 3.99; H5 1.09 -2.51 3.86; C6 0.52 -0.48 4.62; H7 1.46 -0.11 5.02; C8 -0.72 0.21 4.61; H9 -0.90 1.21 4.99; C10 -1.68 -0.63 3.99; H11 -2.72 -0.38 3.82; C12 -2.09 2.43 2.08; C13 -3.42 2.83 2.50; H14 -4.31 2.20 2.43; C15 -3.45 4.18 2.93; H16 -4.33 4.74 3.24; C17 -2.12 4.66 2.88; H18 -1.78 5.66 3.18; C19 -1.30 3.60 2.42; H20 -0.21 3.64 2.34; N21 1.21 1.61 2.16; H22 1.67 2.10 2.93; Hf(s) -1.95 1.13 0.03; Hf(s) 1.27 1.85 0.09; Hf(s) -1.13 -2.06 -0.06; Hf(s) 2.02 -1.33 -0.03; N(s) 0.05 -0.04 0.01; Hf(s) -2.65 4.08 0.46"}}, "notes": ["Whatever has over nine atoms other than H is in a wider cell than the rest. Each energy is taken against its own cell's clean slab."], "run_times": ["a search for a fragment's poses with the learned potential PET-MAD (142 atoms): 1,352 s on 16 vCPUs (AMD EPYC).", "a search for a step's saddles with the learned potential PET-MAD (142 atoms): 2,005 s on 16 vCPUs (Intel Xeon).", "rev-vdW-DF2 search for a saddle and its ends in our DFT code, with the learned potential PET-MAD choosing the steps, 2 runs (142 atoms): 2,822 to 28,414 s each on 16 vCPUs (AMD EPYC, Intel Xeon).", "rev-vdW-DF2 relaxation of a slab in our DFT code (120 atoms): 125 s on 16 vCPUs (AMD EPYC).", "a run of our DFT code that needed more memory, 2 runs (120 to 142 atoms): 219 to 1,107 s each on 16 vCPUs (AMD EPYC, Intel Xeon).", "rev-vdW-DF2 single point on a slab in our DFT code, with a search for lower electronic states, 2 runs (120 to 142 atoms): 886 to 928 s each on 32 vCPUs (AMD EPYC).", "r²SCAN+rVV10 single point on a slab in our DFT code, with a search for lower electronic states, 2 runs (120 to 142 atoms): 899 to 972 s each on 16 vCPUs (Intel Xeon).", "optB88-vdW single point on a slab in our DFT code, with a search for lower electronic states, 2 runs (120 to 142 atoms): 219 to 297 s each on 16 vCPUs (AMD EPYC, Intel Xeon).", "RPBE single point on a slab in our DFT code, with a search for lower electronic states, 2 runs (120 to 142 atoms): 141 to 162 s each on 16 vCPUs (AMD EPYC, Intel Xeon).", "rev-vdW-DF2 single point on a slab in our DFT code, with a search for lower electronic states (120 atoms): 70 s on 16 vCPUs (AMD EPYC).", "searches for saddles and their ends with a learned potential, and not DFT (142 atoms): 27 s on one shared H100.", "rev-vdW-DF2 force constants of an adsorbate by finite differences in our DFT code, 4 runs (142 atoms): 1,385 to 2,506 s each on 16 vCPUs (AMD EPYC, Intel Xeon)."]}